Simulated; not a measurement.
{"formula": "Rb2Mg(TeO3)2", "space_group": "R-3m", "property": "electric field gradients and quadrupole couplings", "method": {"name": "r²SCAN", "program": "dft", "known_error": "In our tests on 74 crystals, 83 quadrupole couplings of various elements lay typically 10% from the measured ones, and within 25% four times in five, though small ones can be far off."}, "notes": ["The gradients are for atoms at rest. Vzz is the tensor's principal value of largest size. A coupling is the size of eQVzz/h, for the isotope's tabulated quadrupole moment Q (Stone, IAEA, INDC(NDS)-0833, 2021).", "Spin–orbit coupling is left out, which can move the gradients at and beside Te. In our tests it moved some heavy elements' by next to nothing, and Bi's in Bi₂Se₃ by over half.", "The remaining notes are on the crystal's structure and ground state.", "The gap in r²SCAN is typically 20 to 30% too narrow, by our tests."], "structure": {"cell": {"a": 5.843, "c": 19.674}, "sites": [["Rb", "6c", 0, 0, 0.1856], ["Mg", "3a", 0, 0, 0], ["Te", "6c", 0, 0, 0.3606], ["O", "18h", 0.1661, 0.8339, 0.5981]], "relaxed_in": "r²SCAN", "starting_structure": "a calculated one, made by putting other elements into a structure from the Materials Project or the Crystallography Open Database and relaxing it with the learned potential PET-OMat"}, "values": {"sites": {"Rb": {"Vzz_1e21_V_per_m2": -5.99, "asymmetry": 0.0, "isotope": "87Rb", "quadrupole_coupling_size_MHz": 19.3, "highest_NQR_line_MHz": 9.66}, "Mg": {"Vzz_1e21_V_per_m2": -0.24, "asymmetry": 0.0, "Vzz_axis": "along c", "isotope": "25Mg", "quadrupole_coupling_size_MHz": 1.15, "highest_NQR_line_MHz": 0.346}, "Te": {"Vzz_1e21_V_per_m2": -40.5, "asymmetry": 0.0}, "O": {"Vzz_1e21_V_per_m2": 10.2, "asymmetry": 0.01, "isotope": "17O", "quadrupole_coupling_size_MHz": 6.33, "highest_NQR_line_MHz": 1.9}}}, "ground_state": {"method": "r²SCAN", "program": "dft", "energy_above_hull_meV_per_atom": 24, "magnetic_order": "none"}, "run_times": {"this_property": ["r²SCAN single point with electric field gradients (11 atoms, 200 k-points): 7 s on 4 vCPUs (Intel Xeon)."]}}